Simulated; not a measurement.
{"formula": "InVO4", "space_group": "Cmcm", "property": "electric field gradients and quadrupole couplings", "method": {"name": "r²SCAN", "program": "dft", "known_error": "In our tests on 74 crystals, 83 quadrupole couplings of various elements lay typically 10% from the measured ones, and within 25% four times in five, though small ones can be far off."}, "notes": ["The gradients are for atoms at rest. Vzz is the tensor's principal value of largest size. A coupling is the size of eQVzz/h, for the isotope's tabulated quadrupole moment Q (Stone, IAEA, INDC(NDS)-0833, 2021). A site's number counts its element's sites in the structure's order.", "Spin–orbit coupling is left out, which can move the gradients at and beside In. In our tests it moved some heavy elements' by next to nothing, and Bi's in Bi₂Se₃ by over half.", "The remaining notes are on the crystal's structure and ground state.", "In our tests on thirteen oxides of pentavalent V, the gap in r²SCAN was from 13% narrower than the measured one to 30% wider, and more often wider."], "values": {"sites": {"In": {"Vzz_1e21_V_per_m2": 5.18, "asymmetry": 0.03, "Vzz_axis": "along a", "isotope": "115In", "quadrupole_coupling_size_MHz": 96.7, "highest_NQR_line_MHz": 16.1}, "V": {"Vzz_1e21_V_per_m2": -0.94, "asymmetry": 0.19, "isotope": "51V", "quadrupole_coupling_size_MHz": 1.19, "highest_NQR_line_MHz": 0.253}, "O1": {"Vzz_1e21_V_per_m2": 3.19, "asymmetry": 0.11, "isotope": "17O", "quadrupole_coupling_size_MHz": 1.98, "highest_NQR_line_MHz": 0.591}, "O2": {"Vzz_1e21_V_per_m2": -5.09, "asymmetry": 0.29, "isotope": "17O", "quadrupole_coupling_size_MHz": 3.15, "highest_NQR_line_MHz": 0.929}}}, "structure": {"cell": {"a": 5.745, "b": 8.523, "c": 6.645}, "sites": [["In", "4a", 0, 0, 0], ["V", "4c", 0, 0.3599, 0.25], ["O", "8f", 0, 0.248, 0.0458], ["O", "8g", 0.2431, 0.9752, 0.25]], "relaxed_in": "r²SCAN", "starting_structure": "a measured one from the Crystallography Open Database"}, "ground_state": {"method": "r²SCAN", "program": "dft", "energy_above_hull_meV_per_atom": 0, "magnetic_order": "none"}, "notes_on_the_results": {"notes": ["By Löwdin's projections, In's p orbital along the axis of Vzz holds 0.37 electrons, and the two across it 0.39 each on average. These counts move charge from anions to cations, so they compare only between sites with like neighbours, and to about 0.03 electron. So small an imbalance says little about the gradient."]}, "run_times": {"this_property": ["r²SCAN single point with electric field gradients (12 atoms, 240 k-points): 6 s on 4 vCPUs (AMD EPYC).", "r²SCAN single point (12 atoms, 240 k-points): 8 s on 4 vCPUs (AMD EPYC).", "Together these used 56 vCPU-seconds."]}}